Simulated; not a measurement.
{"formula": "GaVO4", "space_group": "C2/m", "property": "effective masses", "method": {"name": "r²SCAN without spin–orbit coupling or phonons, as the bare bands' conductivity masses, averaged over each edge's carriers at 300 K", "program": "The DFT code and BoltzTraP2 26.3.1", "known_error": "In our tests against HSE06 with spin–orbit coupling, r²SCAN's mean masses were 8% off for the electrons of 12 semiconductors and 13% off for the holes of nine, which were mostly too light."}, "notes": ["A carrier's mass is the harmonic mean over directions.", "The distance to the next band is the least at one k-point, among the states within 0.1 eV of the edge.", "Values are capped at 50 mₑ. A heavier mass is only rough, and the interpolation's noise can make it far too light.", "Coordinates of k are in the reciprocal axes of the conventional cell.", "The remaining notes are on the crystal's structure and ground state.", "In our tests on thirteen oxides of pentavalent V, the gap in r²SCAN was from 13% narrower than the measured one to 30% wider, and more often wider."], "values": {"electron_mass_mₑ": 2.7, "electron_masses_by_direction_mₑ": {"along b": 0.95, "normal to the bc plane": 21, "along c": "over 50"}, "electron_density_of_states_mass_mₑ": 11, "effective_density_of_conduction_states_at_300_K_per_cm3": 9.7e+20, "conduction_bottom_at": "near k = (0.94, 0.33, −0.39)", "distance_to_the_next_conduction_band_eV": 0.08, "hole_mass_mₑ": 2.7, "hole_masses_by_direction_mₑ": {"along b": 1.1, "at 5° from a": 6.8, "at 5° from the normal to the ab plane": 14}, "hole_density_of_states_mass_mₑ": 5.6, "effective_density_of_valence_states_at_300_K_per_cm3": 3.4e+20, "valence_top_at": "near k = (0.03, 0.53, 0.03)", "distance_to_the_next_valence_band_eV": 0.02}, "structure": {"cell": {"a": 12.028, "b": 3.615, "c": 6.548, "beta": 107.58}, "sites": [["Ga", "4i", 0.1991, 0, 0.3076], ["V", "4i", 0.0996, 0, 0.7348], ["O", "4i", 0.0488, 0, 0.3491], ["O", "4i", 0.1366, 0, 0.9978], ["O", "4i", 0.2557, 0, 0.6515], ["O", "4i", 0.3712, 0, 0.3046]], "relaxed_in": "r²SCAN", "starting_structure": "a calculated one from the Alexandria database"}, "ground_state": {"method": "r²SCAN", "program": "dft", "energy_above_hull_meV_per_atom": 24, "magnetic_order": "none"}, "notes_on_the_results": {"notes": ["Electrons, whose edge lies at a point near k = (0.94, 0.33, −0.39): 0.95 mₑ along b, 21.1 normal to the bc plane and 51 along c, with a harmonic mean of 2.67. Their density-of-states mass, with all bands and valleys, is 11.4 mₑ. At the edge's own wavevector, the next band lies 0.17 eV higher. Among the states within 0.1 eV of the edge, that vertical distance falls to about 0.08 eV.", "The remaining notes are on the crystal's structure and ground state.", "The crystal lies 24 meV per atom above another structure of this formula, one built by analogy with a form of InVO₄, in space group Cmcm."]}, "run_times": {"this_property": ["r²SCAN single point with band energies, 5 runs (12 atoms, 80 k-points): from 4 s (bands at 121 k-points) to 9 s (bands at 320 k-points) on 16 vCPUs (AMD EPYC), summing to 29 s.", "r²SCAN single point with band energies (12 atoms, 80 k-points, bands at 2 k-points): 7 s on 4 vCPUs (AMD EPYC).", "BoltzTraP2, band interpolation and Boltzmann transport (12 atoms, 7 bands, 648 irreducible k-points): 10 s on 4 vCPUs (AMD EPYC).", "Together these used 8.9 vCPU-minutes."]}}